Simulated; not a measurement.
{"material": "amorphous Si₆₅Al₂₃Ba₁₂ oxynitride with 19% N", "family": "silicate glasses and oxynitrides", "design": {"base": "Si", "second": "Al", "second_percent": 23, "third": "Ba", "third_percent": 12, "fourth": null, "fourth_percent": 0, "nitrogen": 19}, "nominal_atomic_percent": {"Al": 8.81, "Ba": 4.59, "N": 11.73, "O": 49.99, "Si": 24.89}, "method": "One cell of this glass, which learned potentials quenched from the melt and DFT then relaxed. One cell's values scatter about the glass's. Springs kept the hot anions from pairing. So fast a quench leaves more disorder than a real glass has, and the composition may really crystallise or unmix. VASP then calculated the cells in r²SCAN+rVV10 at one k-point, without spin. A cell counts as relaxed if no force is over 0.15 eV/Å. A learned potential proposes how the ions follow a strain or a field, and directions in which it slides are pinned. That can leave one cell's modulus a fifth too high. The moduli are Voigt's averages, an upper bound. Neighbours are counted within 1.32 times the cation's usual distance to its three nearest anions, and their means are over the cations. The mean bond length averages each kind of bond's median. The formation energy is from the elements' crystals and molecules, whose runs had their own cutoff and k-meshes, with no correction. The electrons' responses are plain r²SCAN's. The spectrum is of independent electrons on a finer mesh, with the empty bands raised by HSE06's shift. Tauc's line is fitted where α is 30,000 to 200,000 per cm, and no gap is given where it ends well below the cells' lowest transitions. The index is at 633 nm, from ε∞ in a finite field, with that spectrum's dispersion.", "check_against_measurements": {"summary": "Against measurements on dense films and bulk glasses of oxides and oxynitrides, this method's mean error, and its root-mean-square error in a change, were: density 1% low and 5% (45 cases); Young's modulus 18% low and 21% (29 cases); index 1% high and 3% (34 cases); dielectric constant κ 3% low and 37% (76 cases); Tauc gap 13% low and 23% (31 cases, and 1 with no value). Over amorphous materials of all sorts, they were 1% high and 2% for 50 bond lengths, and 1% high and 13% for 53 coordination numbers. No formation energy or thermal conductivity was compared.", "properties": {"density": {"bar": "met", "least_change_taken_as_resolved": "12%"}, "Young's modulus": {"bar": "missed, with an error in a change of 21% (23% among films), against a bar of 11% and 64% for predicting no change", "least_change_taken_as_resolved": "26%"}, "refractive index": {"bar": "missed, with an error in a change of 4.1% among films, against a bar of 3.5% and 19% for predicting no change", "least_change_taken_as_resolved": "7%"}, "dielectric constant κ": {"bar": "missed, with an error in a change of 37% (45% among films), against a bar of 15% and 90% for predicting no change", "least_change_taken_as_resolved": "45%"}, "Tauc gap": {"bar": "missed, with an error in a change of 23%, against a bar of 9% and 39% for predicting no change", "least_change_taken_as_resolved": "26%"}, "mean bond length": {"bar": "missed, with an error in a change of 2.7% among films, against a bar of 2% and 22% for predicting no change", "least_change_taken_as_resolved": "4%"}, "mean coordination number": {"bar": "missed, with an error in a change of 13% (15% among films), against a bar of 10% and 69% for predicting no change", "least_change_taken_as_resolved": "17%"}}}, "atoms_in_the_cell": {"Al": 8, "Ba": 5, "N": 12, "O": 49, "Si": 25}, "density_g_per_cm3": 3.28, "youngs_modulus_gpa": 110.038, "mean_coordination": 4.632, "mean_bond_length_angstrom": 1.995, "formation_energy_ev_per_atom": -2.682, "bulk_modulus_gpa": 84.603, "shear_modulus_gpa": 42.875, "failures": [], "structure_from_the_learned_potential": {"cubic_cell_side_angstrom": 10.905, "positions_angstrom": {"Al": [[6.727, 8.975, 8.385], [1.207, 1.86, 6.087], [8.82, 2.33, 3.04], [4.606, 1.364, 10.278], [2.971, 5.547, 3.418], [1.537, 4.064, 9.795], [5.902, 10.647, 4.126], [7.339, 6.867, 6.33]], "Ba": [[9.557, 7.522, 10.175], [4.754, 5.732, 8.707], [7.879, 3.987, 10.819], [5.934, 3.86, 4.444], [2.865, 1.161, 3.043]], "N": [[9.691, 3.267, 8.011], [5.001, 3.047, 6.774], [4.938, 2.35, 0.927], [0.957, 1.487, 7.9], [9.153, 0.749, 9.039], [5.535, 5.161, 0.446], [1.049, 7.477, 8.798], [9.993, 9.493, 4.352], [3.667, 0.565, 7.363], [4.839, 9.025, 8.52], [2.905, 4.256, 0.155], [7.802, 6.631, 1.103]], "O": [[1.313, 8.007, 4.461], [2.102, 4.924, 8.411], [10.086, 7.41, 2.627], [2.908, 1.516, 9.806], [6.853, 7.288, 7.921], [8.298, 8.094, 5.704], [5.254, 9.05, 4.29], [8.119, 5.891, 3.679], [5.967, 6.58, 5.225], [7.042, 4.094, 8.12], [5.594, 0.227, 2.472], [0.708, 9.547, 10.526], [0.735, 0.872, 1.191], [1.866, 5.992, 2.182], [7.142, 2.345, 2.528], [0.357, 5.688, 6.7], [7.297, 0.889, 0.38], [0.946, 0.455, 5.054], [10.506, 5.335, 4.363], [4.699, 10.559, 10.743], [9.568, 2.667, 1.448], [7.546, 10.544, 4.607], [0.496, 5.091, 10.894], [9.464, 10.371, 0.642], [5.465, 6.911, 2.56], [0.317, 3.231, 5.603], [7.399, 1.773, 7.031], [9.811, 1.104, 3.618], [4.956, 0.971, 4.952], [7.447, 10.143, 7.361], [4.023, 4.326, 2.654], [8.579, 3.466, 4.346], [0.291, 2.598, 10.204], [2.182, 4.948, 4.805], [9.578, 0.494, 6.302], [7.621, 9.508, 9.869], [5.807, 2.032, 9.195], [3.643, 7.067, 4.268], [3.246, 9.137, 6.071], [2.624, 6.825, 6.701], [2.29, 9.944, 8.545], [5.531, 7.888, 0.035], [3.074, 8.411, 10.493], [0.725, 9.441, 2.229], [7.755, 8.407, 3.178], [1.135, 3.348, 1.857], [8.388, 5.282, 6.233], [8.877, 5.643, 8.909], [2.811, 2.222, 5.454]], "Si": [[2.621, 7.79, 5.405], [8.67, 4.51, 7.833], [0.147, 10.274, 0.955], [4.578, 9.037, 10.259], [8.336, 9.152, 4.522], [6.262, 2.656, 7.781], [0.161, 2.392, 0.97], [2.365, 0.814, 8.479], [5.293, 7.496, 4.053], [0.718, 4.745, 5.4], [4.17, 1.723, 6.186], [1.61, 4.824, 1.14], [10.269, 0.19, 4.842], [8.991, 4.964, 4.66], [8.373, 0.528, 7.402], [0.098, 8.512, 3.45], [4.397, 4.036, 1.002], [8.451, 7.069, 2.565], [6.233, 1.394, 1.569], [1.444, 6.273, 7.742], [10.404, 1.99, 8.705], [3.711, 9.773, 7.505], [6.095, 6.647, 1.027], [1.749, 8.697, 9.602], [8.339, 10.862, 10.399]]}}, "structure_relaxed_by_dft": {"cubic_cell_side_angstrom": 10.898, "positions_angstrom": {"Al": [[6.734, 8.958, 8.389], [1.201, 1.86, 6.079], [8.811, 2.317, 3.033], [4.602, 1.357, 10.27], [2.97, 5.547, 3.414], [1.522, 4.061, 9.784], [5.892, 10.647, 4.124], [7.332, 6.851, 6.333]], "Ba": [[9.578, 7.505, 10.199], [4.731, 5.734, 8.705], [7.857, 3.959, 10.798], [5.943, 3.862, 4.422], [2.862, 1.213, 3.026]], "N": [[9.695, 3.277, 8.025], [4.997, 3.068, 6.767], [4.936, 2.346, 0.926], [0.959, 1.487, 7.896], [9.146, 0.747, 9.036], [5.52, 5.15, 0.444], [1.041, 7.479, 8.797], [9.985, 9.479, 4.358], [3.673, 0.572, 7.355], [4.843, 9.018, 8.515], [2.89, 4.235, 0.157], [7.79, 6.611, 1.104]], "O": [[1.32, 7.999, 4.452], [2.08, 4.91, 8.392], [10.076, 7.4, 2.622], [2.904, 1.495, 9.812], [6.839, 7.272, 7.922], [8.283, 8.082, 5.7], [5.261, 9.042, 4.296], [8.11, 5.889, 3.684], [5.964, 6.566, 5.225], [7.045, 4.103, 8.113], [5.587, 0.222, 2.469], [0.725, 9.572, 10.515], [0.737, 0.877, 1.203], [1.869, 5.999, 2.178], [7.134, 2.339, 2.53], [0.348, 5.714, 6.682], [7.294, 0.892, 0.376], [0.953, 0.456, 5.045], [10.509, 5.334, 4.347], [4.715, 10.551, 10.735], [9.55, 2.652, 1.441], [7.538, 10.544, 4.604], [0.486, 5.093, 10.881], [9.462, 10.365, 0.649], [5.453, 6.898, 2.56], [0.308, 3.237, 5.616], [7.388, 1.771, 7.032], [9.811, 1.097, 3.611], [4.957, 0.988, 4.945], [7.443, 10.131, 7.364], [4.009, 4.307, 2.657], [8.58, 3.462, 4.332], [0.299, 2.59, 10.205], [2.185, 4.95, 4.805], [9.574, 0.496, 6.301], [7.619, 9.492, 9.874], [5.796, 2.049, 9.193], [3.645, 7.056, 4.272], [3.25, 9.136, 6.064], [2.633, 6.822, 6.707], [2.3, 9.938, 8.532], [5.53, 7.87, 0.029], [3.074, 8.414, 10.491], [0.727, 9.429, 2.228], [7.748, 8.404, 3.168], [1.115, 3.359, 1.87], [8.389, 5.273, 6.224], [8.879, 5.663, 8.896], [2.805, 2.235, 5.459]], "Si": [[2.621, 7.784, 5.404], [8.674, 4.518, 7.829], [0.152, 10.27, 0.961], [4.584, 9.027, 10.252], [8.325, 9.147, 4.519], [6.256, 2.669, 7.776], [0.156, 2.393, 0.976], [2.368, 0.815, 8.47], [5.291, 7.487, 4.054], [0.72, 4.749, 5.398], [4.169, 1.739, 6.18], [1.603, 4.828, 1.137], [10.269, 0.183, 4.841], [8.996, 4.958, 4.653], [8.368, 0.526, 7.4], [0.095, 8.5, 3.45], [4.385, 4.023, 1.0], [8.441, 7.06, 2.56], [6.226, 1.389, 1.567], [1.438, 6.276, 7.737], [10.401, 1.991, 8.705], [3.725, 9.773, 7.496], [6.087, 6.633, 1.028], [1.754, 8.704, 9.592], [8.337, 10.851, 10.398]]}}, "run_times": ["melt and quench on the learned potential PET-MAD-S 1.6 (with VASP's single points, to correct its pressure), 6 runs (97 to 99 atoms): 2,788 to 4,351 s each on 4 vCPUs (Intel Xeon).", "r²SCAN+rVV10 relaxation in VASP, 6 runs (97 to 99 atoms): 190 to 1,032 s each on 16 vCPUs (AMD EPYC, Intel Xeon).", "r²SCAN response to a field in VASP, 4 runs (97 to 99 atoms): 904 to 1,945 s each on 16 vCPUs (AMD EPYC, Intel Xeon).", "r²SCAN+rVV10 force constants in VASP, 4 runs (97 to 99 atoms): 397 to 1,033 s each on 16 vCPUs (AMD EPYC, Intel Xeon).", "r²SCAN+rVV10 elastic constants in VASP, 6 runs (97 to 99 atoms): 717 to 1,233 s each on 16 vCPUs (AMD EPYC, Intel Xeon).", "HSE06 levels in VASP, 4 runs (97 to 99 atoms): 144 to 225 s each on 16 vCPUs (AMD EPYC, Intel Xeon).", "r²SCAN optical spectrum in VASP, 4 runs (97 to 99 atoms): 324 to 709 s each on 16 vCPUs (AMD EPYC, Intel Xeon)."]}